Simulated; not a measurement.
{"formula": "In12Ga4Ir2O15", "space_group": "Pnn2", "property": "relaxed structure and formation energy", "method": {"name": "r²SCAN", "program": "dft", "known_error": "On oxides and halides in our tests, it missed measured formation enthalpies by 0.07 eV per atom and volumes by 1% on average. Its competing phases and elements may have used any of our builds. Put on one zero, their energies agreed within 0.13 meV per atom in nine of ten, but about one magnetic run in fifty ended in another state."}, "notes": ["The values with spin–orbit coupling rest on a further run, with no atom moved. All the others leave it out.", "The hull is built from a list of measured and predicted phases of these elements, in the same method. Most of those were relaxed by a learned potential and then loosely by DFT, which in a few left the potential's cell as it was.", "In our tests the cohesive energies of 22 transition metals missed by 0.4 eV per atom on average, and a compound carries its elements' errors in proportion.", "A label such as In1 counts that element's sites, in the structure's order.", "Our list of phases has no other structure of this formula, so none was compared.", "The gap of an oxide of Zn, Cd, In or tetravalent Sn in r²SCAN is often half the real one."], "values": {"formation_energy_eV_per_atom": -1.553, "energy_above_hull_meV_per_atom": 0, "cohesive_energy_eV_per_atom": 4.49, "band_gap_eV": 1.84, "gap_is_direct": false, "least_direct_gap_eV": 1.87, "density_g_per_cm3": 7.54, "volume_Å3_per_atom": 15.22, "magnetic_order": "none", "formation_energy_with_spin_orbit_eV_per_atom": -1.55, "band_gap_with_spin_orbit_eV": 1.83, "least_direct_gap_with_spin_orbit_eV": 1.83, "dimensions_of_bonding": 3, "is_polar": true, "nearest_neighbours_Å": {"Ga–O": 1.8, "In–O": 2.08, "In–Ir": 2.6}, "neighbours": {"In1": "2 Ir at 2.64 Å (179° apart) and 6 In (2 at 3.12, 2 at 3.21 and 2 at 3.43 Å)", "In2": "2 O at 2.54 Å (96° apart), 2 Ir at 2.82 Å and 6 In (2 at 3.14, 2 at 3.32 and 2 at 3.43 Å)", "In3": "3 O (1 at 2.08 and 2 at 2.20 Å), 1 Ir at 2.60 Å and 1 In at 3.21 Å [InO₃, with angles of 80, 83 and 96°]", "In4": "4 O at 2.13 to 2.42 Å and 1 Ir at 2.62 Å [InO₄, all to one side, with angles of 74, 81, 102 and 134°]", "In5": "4 O (3 at 2.15 to 2.26 and 1 at 2.80 Å), 1 Ir at 2.63 Å and 1 In at 3.12 Å [InO₄, all to one side, with angles of 63 to 135°]", "In6": "4 O at 2.13 to 2.34 Å and 1 Ir at 2.61 Å [InO₄, all to one side, with angles of 75 to 132°]", "In7": "4 O at 2.20 to 2.39 Å and 1 Ir at 2.65 Å [InO₄, all to one side, with angles of 76, 77, 113 and 129°]", "Ga1": "4 O at 1.84 to 1.91 Å [GaO₄ tetrahedron, angles 104 to 121°]", "Ga2": "4 O at 1.80 to 1.89 Å [GaO₄, with angles of 91 to 118°]", "Ir": "7 In at 2.60 to 2.82 Å", "O1": "2 Ga at 1.83 Å (152° apart) and 2 In at 2.80 Å", "O2, O3, O6 and O7": "1 Ga at 1.84 to 1.91 Å and 3 In at 2.19 to 2.42 Å", "O4 and O8": "1 Ga at 1.80 to 1.85 Å and 2 In at 2.08 to 2.18 Å", "O5": "1 Ga at 1.89 Å and 3 In (1 at 2.13, 1 at 2.15 and 1 at 2.54 Å)"}, "shortest_distances_of_other_pairs_Å": {"In–Ga": 3.17, "Ga–Ga": 3.37}, "lowest_mixture_of_other_formulas": [{"formula": "InGaO3", "space_group": "P6_3/mmc", "share_of_atoms": 0.606, "formation_energy_eV_per_atom": -1.971, "structure_is_from": "the Materials Project"}, {"formula": "IrIn3", "space_group": "Pnma", "share_of_atoms": 0.242, "formation_energy_eV_per_atom": -0.269, "structure_is_from": "the Materials Project"}, {"formula": "In2O3", "space_group": "Ia-3", "share_of_atoms": 0.151, "formation_energy_eV_per_atom": -1.851, "structure_is_from": "the Materials Project"}], "energy_above_that_mixture_meV_per_atom": -13}, "structure": {"cell": {"a": 6.834, "b": 19.623, "c": 7.488}, "sites": [["In", "2a", 0, 0, 0], ["In", "2b", 0, 0.5, 0.4584], ["In", "4c", 0.0248, 0.1341, 0.2451], ["In", "4c", 0.0246, 0.3783, 0.7654], ["In", "4c", 0.0363, 0.1264, 0.7491], ["In", "4c", 0.0424, 0.3684, 0.2227], ["In", "4c", 0.2329, 0.7569, 0.9957], ["Ga", "4c", 0.224, 0.751, 0.4931], ["Ga", "4c", 0.2434, 0.5142, 1.0191], ["Ir", "4c", 0.2315, 0.8922, 0.9971], ["O", "2a", 0, 0, 0.5779], ["O", "4c", 0.0042, 0.8108, 0.5001], ["O", "4c", 0.0421, 0.3011, 0.9892], ["O", "4c", 0.1126, 0.4349, 0.9991], ["O", "4c", 0.2037, 0.5647, 0.2314], ["O", "4c", 0.2222, 0.7046, 0.2784], ["O", "4c", 0.2295, 0.7049, 0.7072], ["O", "4c", 0.2451, 0.5716, 0.8237]], "relaxed_in": "r²SCAN", "before_relaxation": {"source": "a calculated one from the Materials Project", "space_group": "Pnn2", "cell": {"a": 6.935, "b": 19.868, "c": 7.574}, "sites": [["In", "2a", 0, 0, 0], ["In", "2b", 0, 0.5, 0.4813], ["In", "4c", 0.0189, 0.1327, 0.2372], ["In", "4c", 0.0187, 0.3754, 0.7571], ["In", "4c", 0.0228, 0.1257, 0.7367], ["In", "4c", 0.0306, 0.3709, 0.2169], ["In", "4c", 0.2421, 0.7578, 0.9901], ["Ga", "4c", 0.2348, 0.7507, 0.4858], ["Ga", "4c", 0.2437, 0.5137, 0.9946], ["Ir", "4c", 0.2386, 0.8931, 0.9893], ["O", "2a", 0, 0, 0.5447], ["O", "4c", 0.0136, 0.8104, 0.4893], ["O", "4c", 0.0316, 0.301, 0.9854], ["O", "4c", 0.1092, 0.4345, 0.9865], ["O", "4c", 0.2205, 0.5687, 0.1983], ["O", "4c", 0.2351, 0.7048, 0.2719], ["O", "4c", 0.2357, 0.7038, 0.6997], ["O", "4c", 0.2452, 0.5656, 0.7849]]}}, "notes_on_the_results": {"notes": ["DFT reaches this structure both by itself and after a learned potential has taken the relaxation's first steps. No distortion of lower symmetry was looked for, except any that an order of spins or orbitals brings, so the crystal may be unstable against one.", "Through their 2 to 4 O, In2 to In7 each share edges with 0 to 4 In and 0 to 1 Ga, and corners with 0 to 4 In (In–O–In 84 to 134°) and 2 to 4 Ga. Through its 4 O, Ga1 shares corners with 12 In. Through its 4 O, Ga2 shares an edge with 1 In, and corners with 7 In and 1 Ga (Ga–O–Ga 152°). That count leaves out Ir.", "The formation energy is relative to tetragonal In, α-Ga, fcc Ir and O₂ molecules.", "The relaxed crystal is itself among the listed phases, one from the Materials Project, and the Materials Project or the COD lists a sample in its space group.", "No moments survive from a start with parallel spins.", "The band gap is indirect, from a point near k = (0.01, 0, 0.28) to Γ. At their nearest, the two edges' k-points lie 0.24 Å⁻¹ apart. The least direct gap lies at Γ. Here k is in the reciprocal axes of the conventional cell."]}, "run_times": {"relaxation_and_ground_state": ["The learned potential PET-MAD, first guess at the structure, which DFT may not use (66 atoms): 27 s on 4 vCPUs (AMD EPYC).", "r²SCAN single point, 3 runs (66 atoms): from 34 s to 53 s (both of those: 12 k-points, spin-polarised) on 16 vCPUs, summing to 2.1 min.", "r²SCAN single point (66 atoms, 9 k-points): 42 s on 4 vCPUs (AMD EPYC).", "r²SCAN relaxation, 2 runs (66 atoms): 44 s (9 k-points, 6 steps) and 56 s (12 k-points, 7 steps) on 16 vCPUs (AMD EPYC).", "r²SCAN single point with band energies, 3 runs (66 atoms, 12 k-points): from 29 s (bands at 10 k-points) to 71 s (bands at 34 k-points) on 16 vCPUs (AMD EPYC), summing to 2.2 min.", "r²SCAN+SOC single point with band energies (66 atoms, 9 k-points, bands at 14 k-points): 3.0 min on 16 vCPUs (AMD EPYC).", "Together these used 2.5 vCPU-hours."]}}